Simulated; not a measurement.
{"formula": "AgInSiSe4", "space_group": "I-4", "property": "refractive index and optical absorption", "method": {"name": "r²SCAN+rVV10 by independent particles, moved to HSE06's gap, without excitons, local fields, phonons or spin–orbit coupling", "program": "dft", "known_error": "In our tests on 54 crystals with direct gaps over 1.2 eV, it missed the refractive index measured below the gap by 3% on average, while Abbe numbers were about a quarter too high, and absorption near the edge was often only half the measured."}, "notes": ["The onsets share the error of HSE06's gap. In our tests on 80 compounds of Cu or Ag, HSE06 missed the measured gap by 0.35 eV on average, and was usually too narrow.", "The remaining notes are on the crystal's structure and ground state.", "r²SCAN+rVV10 puts Cu's and Ag's filled d levels too high, so such a compound's gap is typically 0.6 to 1.1 eV too narrow, and can close."], "structure": {"cell": {"a": 6.045, "c": 10.284}, "sites": [["Ag", "2a", 0, 0, 0], ["In", "2b", 0, 0, 0.5], ["Si", "2c", 0, 0.5, 0.25], ["Se", "8g", 0.234, 0.2617, 0.3536]], "relaxed_in": "r²SCAN+rVV10", "starting_structure": "a calculated one from the Alexandria database"}, "values": {"refractive_index_at_long_wavelengths": 2.55, "electronic_permittivity": 6.51, "refractive_index_at_589_nm": 2.78, "refractive_index_at_589_nm_by_polarisation": {"across c": 2.81, "along c": 2.74}, "birefringence_at_long_wavelengths": 0.054, "birefringence_at_589_nm": 0.065, "abbe_number": null, "onset_of_direct_absorption_at_1_per_μm_eV": 2.51, "onset_above_band_gap_eV": 0.14, "onset_of_direct_absorption_at_10_per_μm_eV": 3.14, "direct_absorption_at_589_nm_per_μm": 0, "efficiency_of_an_ideal_solar_cell_0.5_μm_thick_by_direct_absorption_percent": 11.3}, "ground_state": {"method": "r²SCAN+rVV10", "program": "dft", "energy_above_hull_meV_per_atom": 12, "magnetic_order": "none"}, "notes_on_the_results": {"notes": ["Every transition is moved up by 0.56 eV, which makes the least direct gap 2.47 eV, as in HSE06. The band gap in HSE06 is 2.36 eV, and without phonons nothing is absorbed between the two.", "The transition across r²SCAN+rVV10's least direct gap, at Γ, is allowed: its Kane energy 2|p|²/m is 6.27 eV, as a mean over polarisations (9.4 across c and 0.00 along c). That is summed over the 2 transitions within about 0.03 eV of the lowest.", "Some polarisation reaches 1 per μm at 2.49 eV, and at 2.81 eV all of them do, a spread of 0.32 eV. By axis, it is first reached at 2.49 eV across c and 2.81 eV along c.", "Up to 9 eV, the mean ε₂, smoothed by 0.1 eV, has peaks of 7.9 at 3.6 eV and 9.7 at 5.5 eV.", "The mean index rises by 0.2784 from 656 to 486 nm, for an Abbe number of 6.4, which doesn't count, since the crystal absorbs at or near those wavelengths.", "Sunlight (AM1.5G) offers 8.0 mA/cm² above the band gap of 2.36 eV, of which a film 500 nm thick on a mirror, with no reflection at its front, absorbs 6.0 by direct transitions. With only the radiative loss of a perfect absorber with that gap, a film's efficiency would be 11.3%."]}, "run_times": {"this_property": ["HSE06 single point (7 atoms, 4×4×4 k-mesh): 20 s on 16 vCPUs (AMD EPYC).", "r²SCAN+rVV10 single point with independent-particle optics, 2 runs (7 atoms, 5×5×5 k-mesh): 38 s (1 k-point for the optics, 14 empty bands) and 2.1 min (35 empty bands, k·p interpolation between the k-points) on 4 vCPUs (AMD EPYC).", "Together these used 16 vCPU-minutes."]}}